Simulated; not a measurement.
{"formula": "MgAg8Al2", "space_group": "C2/m", "property": "Bader charges", "method": {"name": "r²SCAN, with Bader's analysis of the density", "program": "our DFT code", "known_error": "In our tests on over 100 crystals, our DFT code's and VASP's mean charges of an element differed by 0.01 e in the median, and by about 0.3 e at most, in perchlorates, where our DFT code's match a calculation with all the electrons."}, "notes": ["Sites are numbered by element in the order of the structure's list, and are given only where an element's atoms differ by 0.05 e or more.", "A Bader charge is not an oxidation state: in a salt it's usually smaller, and in an alloy it also counts how the atoms share the space.", "Our own script averages the atoms' charges, and gives any maximum of the density on a bond between two like atoms of a non-metal or metalloid to those atoms.", "Electrons between the atoms, as in an electride, count as an atom's unless the density has a maximum there."], "structure": {"cell": {"a": 14.46, "b": 4.128, "c": 6.5, "beta": 107.1}, "sites": [["Mg", "2a", 0, 0, 0], ["Ag", "4i", 0.0981, 0, 0.4619], ["Ag", "4i", 0.182, 0, 0.92], ["Ag", "4i", 0.3577, 0, 0.7978], ["Ag", "4i", 0.4529, 0, 0.271], ["Al", "4i", 0.2751, 0, 0.3554]], "relaxed_in": "r²SCAN", "starting_structure": "a calculated one from the Alexandria database"}, "values": {"mean_charges_e": {"Mg": 1.57, "Ag": -0.46, "Al": 1.04}, "charges_of_unlike_sites_e": {"Ag1": -0.45, "Ag2": -0.4, "Ag3": -0.6, "Ag4": -0.37}, "mean_basin_volumes_Å3": {"Mg": 6.2, "Ag": 19.5, "Al": 11.5}}, "ground_state": {"method": "r²SCAN", "program": "our DFT code", "energy_above_hull_meV_per_atom": 16, "magnetic_order": "none"}, "run_times": {"this_property": ["Our DFT code, r²SCAN single point with Bader charges (11 atoms, 512 k-points): 17 s on 16 vCPUs (AMD EPYC)."]}}